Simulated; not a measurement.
{"formula": "Fr2AuSbCl6", "space_group": "Fm-3m", "property": "relaxed structure and formation energy", "method": {"name": "r²SCAN+rVV10", "program": "our DFT code", "known_error": "On compounds with a large volume per atom in our tests, it missed measured formation enthalpies by 0.06 eV per atom and volumes by 1.7% on average."}, "notes": ["A learned potential took the relaxation's first steps, and DFT finished it. No distortion of lower symmetry was looked for, except any that an order of spins or orbitals brings, so the crystal may be unstable against one.", "The values with spin–orbit coupling rest on a further run, with no atom moved. All the others leave it out. In our tests on six compounds, our DFT code and VASP differed by 0.01 eV per atom on average in the coupling's effect on the formation energy.", "The hull is built from a list of measured and predicted phases of these elements, in the same method. Most of those were relaxed by a learned potential and then loosely by DFT, which in a few left the potential's cell as it was.", "Our list of phases has no other structure of this formula, so none was compared.", "Nearly all the compounds of Fr from which the hull is built are copies of like elements' compounds, so a missing competing phase is likelier than usual.", "Francium has no stable isotope, so this crystal is radioactive."], "caution": "Some of these results are doubtful; see the notes after them.", "values": {"formation_energy_eV_per_atom": -1.425, "energy_above_hull_meV_per_atom": 86, "band_gap_eV": 0.37, "gap_is_direct": false, "least_direct_gap_eV": 1.66, "density_g_per_cm3": 5.38, "volume_Å3_per_atom": 30.17, "magnetic_order": "none", "formation_energy_with_spin_orbit_eV_per_atom": -1.41, "band_gap_with_spin_orbit_eV": 0.27, "least_direct_gap_with_spin_orbit_eV": 1.55, "dimensions_of_bonding": 3, "is_polar": false, "nearest_neighbours_Å": {"Sb–Cl": 2.65, "Au–Cl": 2.67, "Fr–Cl": 3.76}, "neighbours": {"Fr": "12 Cl at 3.76 Å [FrCl₁₂ cuboctahedron]", "Au": "6 Cl at 2.67 Å [AuCl₆ octahedron]", "Sb": "6 Cl at 2.65 Å [SbCl₆ octahedron]", "Cl": "1 Sb at 2.65 Å, 1 Au at 2.67 Å (Sb–Cl–Au 180°) and 4 Fr at 3.76 Å"}, "lowest_mixture_of_other_formulas": [{"formula": "Fr3Sb2Cl9", "space_group": "P-3m1", "share_of_atoms": 0.7, "formation_energy_eV_per_atom": -1.695, "structure_is_by_analogy": true}, {"formula": "FrAuCl3", "space_group": "I4/mmm", "share_of_atoms": 0.25, "formation_energy_eV_per_atom": -1.301, "structure_is_by_analogy": true}, {"formula": "Au", "share_of_atoms": 0.05}], "energy_above_that_mixture_meV_per_atom": 86}, "structure": {"cell": {"a": 10.647}, "sites": [["Fr", "8c", 0.25, 0.25, 0.25], ["Au", "4a", 0, 0, 0], ["Sb", "4b", 0.5, 0.5, 0.5], ["Cl", "24e", 0.251, 0, 0]], "relaxed_in": "r²SCAN+rVV10", "before_relaxation": {"source": "a guess, made by putting other elements into a known structure and scaling its cell", "space_group": "Fm-3m", "cell": {"a": 10.796}, "sites": [["Fr", "8c", 0.25, 0.25, 0.25], ["Au", "4a", 0, 0, 0], ["Sb", "4b", 0.5, 0.5, 0.5], ["Cl", "24e", 0.2527, 0, 0]]}}, "notes_on_the_results": {"notes": ["With a gap as narrow as this crystal's, r²SCAN+rVV10 can put the wrong valley lowest, as it does in Ge.", "Through its 6 Cl, Au shares corners with 6 Sb. Through its 6 Cl, Sb shares corners with 6 Au. That count leaves out Fr.", "The formation energy is relative to bcc Fr (a calculated form, as the solid has never been made), fcc Au, rhombohedral Sb and Cl₂ molecules.", "No moments survive from a start with parallel spins.", "The band gap is indirect, from X to L. The least direct gap lies at a point near k = (0.8, 0.35, 0.29). Here k is in the reciprocal axes of the conventional cell.", "In r²SCAN+rVV10, a gap as narrow as this crystal's is often half the real one, or less."]}, "run_times": {"relaxation_and_ground_state": ["The learned potential PET-MAD, first guess at the structure, which DFT may not use (10 atoms): 9 s on 4 vCPUs (Intel Xeon).", "Our DFT code, r²SCAN+rVV10 single point, 3 runs (10 atoms): from 28 s (5×5×5 k-mesh) to 68 s (3×3×3 k-mesh, spin-polarised) on 4 vCPUs (Intel Xeon), summing to 2.1 min.", "Our DFT code, r²SCAN+rVV10 relaxation (10 atoms, 3×3×3 k-mesh, 4 steps): 81 s on 4 vCPUs (Intel Xeon).", "Our DFT code, r²SCAN+rVV10 single point with band energies, 4 runs (10 atoms, 4×4×4 k-mesh): from 30 s (bands at 11 k-points) to 42 s (bands at 34 k-points) on 4 vCPUs (Intel Xeon), summing to 2.5 min.", "Our DFT code, r²SCAN+rVV10+SOC single point with band energies (10 atoms, 4×4×4 k-mesh, bands at 8 k-points): 19 s on 16 vCPUs (AMD EPYC).", "Together these used 29 vCPU-minutes."]}}